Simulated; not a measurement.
{"material": "amorphous Ge₁₅Sb₁₃Te₇₂", "nominal_atomic_percent": {"Ge": 15.0, "Sb": 13.0, "Te": 72.0}, "how_its_cells_were_made": "A learned potential (a NEP) cooled 6 melts of about 100 atoms (starting temperature 1200 K) at 0.7 K/ps, under 0.3 GPa, and another, PET-MAD, annealed them. VASP, in r²SCAN+rVV10 without spin, then relaxed each glass's atoms and volume at 0 K. The melts were cooled under a load, which was chosen to bring six trial glasses near their measured densities. So fast a quench leaves more disorder than a real glass has, and the composition may really crystallise or unmix.", "cell": "Number 6 of 6. One cell's values scatter about the glass's.", "atoms_in_the_cell": {"Ge": 15, "Sb": 14, "Te": 74}, "structure": {"method": "A learned potential's quench, last relaxed in r²SCAN+rVV10 by our DFT code.", "cubic_cell_side_angstrom": 15.335, "positions_angstrom": {"Ge": [[0.67, 2.69, 14.61], [9.54, 5.55, 12.09], [11.67, 4.47, 11.1], [8.75, 10.02, 1.98], [9.64, 12.74, 9.59], [7.35, 5.93, 9.1], [6.8, 13.87, 12.08], [14.09, 10.97, 14.61], [3.02, 3.98, 6.17], [10.74, 11.27, 5.56], [4.45, 9.42, 14.74], [15.29, 3.05, 11.0], [12.88, 1.98, 13.4], [10.6, 12.64, 13.56], [2.73, 1.21, 14.93]], "Sb": [[7.28, 4.24, 5.2], [13.11, 14.31, 4.22], [14.27, 11.76, 7.24], [4.55, 0.62, 8.82], [6.42, 12.36, 7.91], [10.13, 7.35, 7.0], [5.57, 8.96, 10.39], [14.61, 9.51, 11.22], [15.21, 3.06, 3.3], [4.26, 3.58, 2.38], [11.52, 4.56, 4.03], [2.66, 11.23, 8.72], [1.5, 7.26, 3.28], [5.1, 5.58, 12.81]], "Te": [[6.91, 8.8, 3.48], [14.15, 7.59, 1.94], [1.74, 4.38, 1.34], [4.81, 9.69, 7.55], [13.47, 4.52, 13.08], [12.8, 9.82, 4.92], [12.39, 12.81, 0.06], [0.05, 13.43, 9.3], [2.6, 10.85, 1.73], [7.92, 11.4, 11.3], [9.03, 5.48, 3.04], [8.83, 14.46, 13.96], [10.75, 1.77, 3.85], [10.01, 5.84, 14.71], [13.29, 8.7, 13.55], [12.04, 0.92, 9.38], [0.18, 11.87, 12.63], [4.55, 12.68, 5.8], [13.23, 1.52, 5.44], [7.1, 6.87, 6.69], [15.04, 10.64, 1.69], [14.99, 0.67, 1.68], [7.43, 3.91, 12.24], [12.36, 10.48, 9.66], [5.39, 14.31, 0.9], [0.24, 13.21, 5.03], [4.36, 12.86, 13.81], [9.67, 2.99, 14.7], [9.21, 10.02, 7.28], [13.09, 4.92, 1.66], [4.71, 13.17, 9.98], [9.45, 12.07, 3.46], [4.01, 5.73, 4.51], [7.15, 15.05, 3.33], [14.92, 0.71, 12.42], [9.55, 3.38, 6.68], [6.35, 8.04, 13.28], [13.44, 6.6, 10.21], [3.0, 9.82, 11.24], [8.44, 15.15, 10.14], [12.9, 3.59, 8.94], [5.8, 5.34, 0.72], [4.97, 15.33, 5.16], [0.78, 9.51, 7.33], [4.83, 6.15, 9.91], [11.91, 1.67, 0.47], [10.81, 1.8, 11.73], [2.24, 3.83, 12.53], [1.84, 1.85, 9.27], [12.94, 8.07, 7.92], [5.19, 2.06, 15.15], [7.27, 15.27, 7.58], [4.94, 7.87, 1.73], [2.1, 1.91, 4.87], [3.03, 14.97, 12.7], [8.36, 3.51, 9.22], [11.44, 13.6, 6.51], [5.56, 11.81, 2.37], [10.85, 7.8, 4.22], [15.16, 6.06, 5.22], [5.17, 3.32, 7.5], [9.52, 10.19, 13.51], [11.82, 13.03, 11.25], [7.25, 11.12, 0.15], [10.7, 8.95, 0.71], [7.81, 2.34, 2.77], [0.9, 15.32, 7.33], [1.98, 9.88, 4.45], [1.9, 6.67, 12.32], [1.26, 5.39, 7.48], [8.93, 7.55, 10.43], [5.24, 1.33, 11.55], [2.39, 14.96, 1.64], [2.13, 7.94, 14.77]]}}, "density": {"method": "The volume that VASP's r²SCAN+rVV10 gave after the learned potential's quench.", "known_error": "It was about 4% under the measured density in 32 chalcogenide glasses and films.", "g_per_cm3": 5.63}, "thermal_conductivity": {"method": "Calculated by the harmonic theory of Allen and Feldman, in r²SCAN+rVV10 without spin, by our plane-wave PAW DFT code. That relaxed the cell's atoms again at its volume, to 0.003 eV/Å, and found its force constants by perturbation theory, at 300 eV and Γ. They were interpolated to 4×4×4 wavevectors. The long-ranged forces of the Born charges are left out in this cell, where the filled and empty levels at that k-point, which may be a defect's, lie within 0.5 eV, and the levels there are smeared by 0.05 eV. A mode's diffusivity sums its couplings to the others by the heat flux, and we gave that sum's delta function a Gaussian's standard deviation of 0.26 meV, which is four spacings of the lower half of the modes. The modes have Bose–Einstein statistics, and the structure is frozen at every temperature. Anharmonicity, the long free paths of sound waves, any electrons' heat and a film's interfaces are left out.", "known_error": "It usually reads low, and it failed its check on changes. For about 35 chalcogenide glasses and films at room temperature, it gave a median of about 0.75 of the measured value, and 0.6 to 1.15 for eight in ten. Most bulk selenides read about 0.7, as did Ge₂Sb₂Te₅, the best-measured film, while one laboratory's films and two Te-rich glasses mostly read high. It followed the changes among bulk Ge–Ga–Se glasses, but among like tellurides it did worse than assuming none. Other temperatures are unchecked, and many such glasses soften or crystallise below 600 K.", "at_300_k_w_per_m_k": 0.14, "along_x_y_and_z_at_300_k_w_per_m_k": [0.147, 0.14, 0.134], "by_temperature_w_per_m_k": {"100 K": 0.132, "150 K": 0.137, "200 K": 0.139, "250 K": 0.14, "300 K": 0.14, "400 K": 0.141, "500 K": 0.141, "600 K": 0.141}}, "run_times": ["r²SCAN+rVV10 relaxation, perturbation theory and Allen–Feldman sums in our DFT code (103 atoms): 3,474 s on 16 vCPUs (AMD EPYC)."]}